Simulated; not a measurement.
{"formula": "ZnBeTe2", "space_group": "Pmn2_1", "property": "refractive index and optical absorption", "method": {"name": "r²SCAN+rVV10 by independent particles, moved to HSE06's gap, without excitons, local fields, phonons or spin–orbit coupling", "program": "dft", "known_error": "In our tests on 54 crystals with direct gaps over 1.2 eV, it missed the refractive index measured below the gap by 3% on average, while Abbe numbers were about a quarter too high, and absorption near the edge was often only half the measured."}, "notes": ["If p, d or f levels of Te form a band edge, spin–orbit coupling mixes them, which can brighten a weak or forbidden transition, though not one that parity forbids, and can shrink the spread between polarisations.", "The onsets share the error of HSE06's gap. In our tests on 150 semiconductors to which it gave 1 to 4 eV, HSE06 missed the measured gap by 0.3 eV on average, and was up to about 1 eV too narrow in ionic ones.", "The remaining notes are on the crystal's structure and ground state.", "The gap in r²SCAN+rVV10 is typically 20 to 30% too narrow, by our tests.", "With spin–orbit coupling a gap in r²SCAN+rVV10 is usually too narrow, so it needn't be nearer the real one than the gap without."], "caution": "Some of these results are doubtful; see the notes after them.", "structure": {"cell": {"a": 4.134, "b": 8.298, "c": 5.859}, "sites": [["Zn", "2a", 0, 0.1342, 0], ["Be", "2a", 0, 0.6169, 0.0012], ["Te", "2a", 0, 0.3887, 0.2671], ["Te", "2a", 0, 0.8626, 0.2289]], "relaxed_in": "r²SCAN+rVV10", "starting_structure": "a calculated one from the Alexandria database"}, "values": {"refractive_index_at_long_wavelengths": 2.68, "electronic_permittivity": 7.17, "refractive_index_at_589_nm": 2.87, "refractive_index_at_589_nm_by_polarisation": {"along a": 2.85, "along b": 2.9, "along c": 2.86}, "birefringence_at_long_wavelengths": 0.033, "birefringence_at_589_nm": 0.043, "abbe_number": null, "onset_of_direct_absorption_at_1_per_μm_eV": 3.35, "onset_above_band_gap_eV": 0.72, "onset_of_direct_absorption_at_10_per_μm_eV": 3.74, "direct_absorption_at_589_nm_per_μm": 0, "efficiency_of_an_ideal_solar_cell_0.5_μm_thick_by_direct_absorption_percent": 1.7}, "ground_state": {"method": "r²SCAN+rVV10", "program": "dft", "energy_above_hull_meV_per_atom": 13, "magnetic_order": "none"}, "notes_on_the_results": {"notes": ["Every transition is moved up by 0.43 eV, which makes the least direct gap 2.63 eV, as in HSE06. That is also its band gap.", "The transition across r²SCAN+rVV10's least direct gap, at Γ, is forbidden or nearly so: its Kane energy 2|p|²/m is under 0.01 eV. The first transition at that point whose mean Kane energy is 1 eV or more lies 0.60 eV higher.", "Direct absorption that is under 1 per μm, but can still matter in a thick piece, begins at the least direct gap of 2.63 eV.", "Some polarisation reaches 1 per μm at 3.27 eV, and at 3.39 eV all of them do, a spread of 0.12 eV. By axis, it is first reached at 3.27 eV along a, 3.36 eV along b and 3.39 eV along c.", "Up to 10 eV, the mean ε₂, smoothed, has a peak of 20 at 5.5 eV.", "The mean index rises by 0.1616 from 656 to 486 nm, for an Abbe number of 11.6, which doesn't count, since the crystal absorbs at or near those wavelengths.", "Sunlight (AM1.5G) offers 4.8 mA/cm² above the band gap of 2.63 eV, of which a film 500 nm thick on a mirror, with no reflection at its front, absorbs 0.8. With only the radiative loss of a perfect absorber with that gap, a film's efficiency would be 1.7%.", "Spin–orbit coupling, which is left out, narrows the least direct gap by 0.28 eV, and may move the onsets by as much."]}, "run_times": {"this_property": ["HSE06 single point with band energies (8 atoms, 64 k-points, bands at 1 k-point): 31 s on 16 vCPUs (AMD EPYC).", "r²SCAN+rVV10 single point with independent-particle optics, 2 runs (8 atoms, 90 k-points): 13 s (1 k-point for the optics, 15 empty bands) and 3.8 min (38 empty bands) on 4 vCPUs.", "Together these used 24 vCPU-minutes."]}}